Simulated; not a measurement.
{"formula": "Eu6RuO12", "space_group": "R-3", "property": "Mössbauer parameters", "of": {"nucleus": "151Eu"}, "method": {"name": "r²SCAN", "program": "dft", "known_error": "In our tests its isomer shifts missed 26 measured ones by 1.3 mm/s on average, of a range of 14."}, "notes": ["The parameters are for atoms at rest. Velocities are for the γ ray of 21.54 keV. The coupling is eQVzz, for the ground level's tabulated quadrupole moment Q of +903 mb (Stone, IAEA, INDC(NDS)-0833, 2021).", "The isomer shift is against EuF₃, from the density at the nucleus by a straight line that is fitted to the measured shifts of 26 sites. It spreads the shifts of Eu(II) about half as widely again as they are measured. For Eu(III) it has held only in oxides and a fluoride. Beside Cl and Br, r²SCAN left that ion partly divalent, and its shift 4 mm/s too low. We haven't compared this nucleus's calculated couplings with measured ones.", "Spin–orbit coupling is left out, which can move the gradients at and beside Eu. In our tests it moved some heavy elements' by next to nothing, and Bi's in Bi₂Se₃ by over half.", "The gradients are those of the magnetic state, whose order, uneven filling of the orbitals or slight distortion can give a site a gradient or an asymmetry that the structure's symmetry forbids.", "In a metal, Eu that is really trivalent or of intermediate valence can come out too nearly divalent, with a shift that is several mm/s too low.", "The remaining notes are on the crystal's structure and ground state.", "r²SCAN can make the volume of a compound of divalent Eu 5% too small. It also binds trivalent Eu too weakly, by about 0.6 eV for each Eu atom beyond its usual error, in our test against measurement.", "r²SCAN can give a metal moments that are too large, or that the real one lacks, and can choose the wrong order."], "caution": "The crystal's structure or ground state is in some doubt; see the notes after the results.", "structure": {"cell": {"a": 9.867, "c": 9.506}, "sites": [["Eu", "18f", 0.0494, 0.2587, 0.6528], ["Ru", "3a", 0, 0, 0], ["O", "18f", 0.0343, 0.2259, 0.4026], ["O", "18f", 0.0443, 0.1881, 0.8926]], "relaxed_in": "r²SCAN", "starting_structure": "a guess, made by putting other elements into another crystal's structure, and relaxing or resizing it with learned potentials"}, "values": {"sites": {"Eu": {"isomer_shift_mm_per_s": 2.1, "quadrupole_coupling_mm_per_s": null}}}, "ground_state": {"method": "r²SCAN", "program": "dft", "energy_above_hull_meV_per_atom": 0, "magnetic_order": "ferromagnetic", "kind_of_order_is_decided_in_this_method": false}, "notes_on_the_results": {"notes": ["At Eu the calculation gives a quadrupole coupling eQVzz of −11.60 mm/s, from Vzz = −9.23 at 26° to its shortest bond (to O) and η = 0.90, with Vzz in 10²¹ V/m².", "No quadrupole coupling is given as a value, since the f shell isn't half full, and this calculation can't be relied on for which of its orbitals are filled.", "No hyperfine field is given, since in our tests at Eu and Gd its contact part was 3 to 8 times the whole measured field.", "The remaining notes are on the crystal's structure and ground state.", "Its Eu has a moment of about 6 μB, which marks it as trivalent, or nearly so. The real trivalent ion has no moment in its ground state, since its orbital moment, which is left out here, cancels its spin. r²SCAN also puts its one empty majority-spin 4f level at or just above the Fermi level, which closes any real gap or makes it far too narrow.", "The magnetic order is undecided, since the lowest states are too close to rank with confidence.", "r²SCAN puts europium's filled 4f states too high, which often closes a gap, and then makes its magnetic order unreliable. In that functional the crystal's electrons nearly fill whole bands, so the real one may well be a semiconductor.", "The ground state leaves out spin–orbit coupling, which is strong on Ru, and can change or remove the moments, and with them the order and any gap."]}, "run_times": {"this_property": ["r²SCAN single point with electric field gradients, 2 runs (19 atoms, spin-polarised): 1.9 min (325 k-points) and 3.1 min (800 k-points) on 16 vCPUs."]}}